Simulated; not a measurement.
{"series": "added X (4.8 per nm², or 1/4 for each (1×1) cell of the unreconstructed face), on bare Co(0001)", "what_changes": "the halogen X", "about": "These values are gathered from the members' own records, and the series may have further members that aren't given here. A pair of members is compared in the methods that have both. The methods disagree on it if two put it in opposite orders, each by more than any stated margin, and it's otherwise too close to tell if one is within that margin. Signs are counted likewise. A percentage is null where the mean size is within the margin. Agreement between methods doesn't show that they're right.", "quantities": [{"quantity": "the mean energy of 1/2 X₂(g) → X(surface), in eV", "methods_and_checks": ["r²SCAN+rVV10, on the lowest structures that a search on learned potentials and DFT's relaxations found. A mean or a change counts from the starting surface. The cell keeps the untreated lattice, so a modified layer can be strained. Energies have no zero-point, thermal or spin–orbit terms, and none is a barrier. Against measurements, r²SCAN+rVV10 overbound atoms on metals by a mean 12% of their bonds (28% for halogens), where RPBE erred by 5%, and its shifts of levels were off by 38%. Both missed our marks."], "members": [{"member": "F", "note": "The added atoms lie on the surface, and break none of its back bonds. Its own record lists a doubt.", "r²SCAN+rVV10": -3.75, "RPBE": -2.85, "rev-vdW-DF2": -3.2}, {"member": "Cl", "note": "The added atoms lie on the surface, and break none of its back bonds. Its own record lists a doubt.", "r²SCAN+rVV10": -2.67, "RPBE": -1.86, "rev-vdW-DF2": -2.35}], "agreement": {"margin": 0.03, "RPBE against r²SCAN+rVV10": {"on_each_member's_sign": {"agree": 2, "disagree": 0}, "on_each_pair's_order": {"agree": 1, "disagree": 0}, "mean_difference": 0.855, "mean_absolute_difference_as_percent_of_the_mean_size": 26.6, "mean_absolute_difference_in_changes_between_members_as_percent_of_their_mean_size": 8.3}, "rev-vdW-DF2 against r²SCAN+rVV10": {"on_each_member's_sign": {"agree": 2, "disagree": 0}, "on_each_pair's_order": {"agree": 1, "disagree": 0}, "mean_difference": 0.435, "mean_absolute_difference_as_percent_of_the_mean_size": 13.6, "mean_absolute_difference_in_changes_between_members_as_percent_of_their_mean_size": 21.3}}}, {"quantity": "the change of the work function, in eV", "methods_and_checks": ["r²SCAN+rVV10, on the lowest structures that a search on learned potentials and DFT's relaxations found. A mean or a change counts from the starting surface. The cell keeps the untreated lattice, so a modified layer can be strained. Energies have no zero-point, thermal or spin–orbit terms, and none is a barrier. Against measurements, r²SCAN+rVV10 overbound atoms on metals by a mean 12% of their bonds (28% for halogens), where RPBE erred by 5%, and its shifts of levels were off by 38%. Both missed our marks."], "members": [{"member": "F", "note": "Its own record lists a doubt.", "r²SCAN+rVV10": 0.55, "RPBE": 0.48, "rev-vdW-DF2": 0.49}, {"member": "Cl", "note": "Its own record lists a doubt.", "r²SCAN+rVV10": 0.02, "RPBE": 0.07, "rev-vdW-DF2": 0.0}], "agreement": {"margin": 0.03, "RPBE against r²SCAN+rVV10": {"on_each_member's_sign": {"agree": 1, "disagree": 0, "too_close_to_tell": 1}, "on_each_pair's_order": {"agree": 1, "disagree": 0}, "mean_difference": -0.01, "mean_absolute_difference_as_percent_of_the_mean_size": 21.1, "mean_absolute_difference_in_changes_between_members_as_percent_of_their_mean_size": 22.6}, "rev-vdW-DF2 against r²SCAN+rVV10": {"on_each_member's_sign": {"agree": 1, "disagree": 0, "too_close_to_tell": 1}, "on_each_pair's_order": {"agree": 1, "disagree": 0}, "mean_difference": -0.04, "mean_absolute_difference_as_percent_of_the_mean_size": 14.0, "mean_absolute_difference_in_changes_between_members_as_percent_of_their_mean_size": 7.5}}}, {"quantity": "the energy to take off Co(g), in eV", "methods_and_checks": ["r²SCAN+rVV10. Each value is one local removal from the lowest structure that a search found, with ligands from within 5 Å. What stays behind was only relaxed, so a value is an upper bound, and can jump by several eV between members with the atom that was within reach and how well its hole heals. All the methods share those structures, so their agreement doesn't make such a jump a trend in etching. None has been checked against a measurement. The cell keeps the untreated lattice, so a modified layer can be strained. Energies have no zero-point, thermal or spin–orbit terms, and none is a barrier."], "members": [{"member": "F", "note": "Bonds cut: 9 Co–Co and 3 Co–F. Its own record lists a doubt.", "r²SCAN+rVV10": 5.76, "RPBE": 4.53, "rev-vdW-DF2": 5.56}, {"member": "Cl", "note": "Bonds cut: 9 Co–Co and 1 Co–Cl. Its own record lists a doubt.", "r²SCAN+rVV10": 5.87, "RPBE": 5.17, "rev-vdW-DF2": 6.18}], "agreement": {"margin": 0.03, "all methods": {"on_each_member's_sign": {"agree": 2, "disagree": 0}, "on_each_pair's_order": {"agree": 1, "disagree": 0}}, "RPBE against r²SCAN+rVV10": {"on_each_member's_sign": {"agree": 2, "disagree": 0}, "on_each_pair's_order": {"agree": 1, "disagree": 0}, "mean_difference": -0.965, "mean_absolute_difference_as_percent_of_the_mean_size": 16.6, "mean_absolute_difference_in_changes_between_members_as_percent_of_their_mean_size": 481.8}, "rev-vdW-DF2 against r²SCAN+rVV10": {"on_each_member's_sign": {"agree": 2, "disagree": 0}, "on_each_pair's_order": {"agree": 1, "disagree": 0}, "mean_difference": 0.055, "mean_absolute_difference_as_percent_of_the_mean_size": 4.4, "mean_absolute_difference_in_changes_between_members_as_percent_of_their_mean_size": 463.6}}}, {"quantity": "the energy to take off CoX₂(g), in eV", "methods_and_checks": ["r²SCAN+rVV10. Each value is one local removal from the lowest structure that a search found, with ligands from within 5 Å. What stays behind was only relaxed, so a value is an upper bound, and can jump by several eV between members with the atom that was within reach and how well its hole heals. All the methods share those structures, so their agreement doesn't make such a jump a trend in etching. None has been checked against a measurement. The cell keeps the untreated lattice, so a modified layer can be strained. Energies have no zero-point, thermal or spin–orbit terms, and none is a barrier."], "members": [{"member": "F", "note": "Bonds cut: 9 Co–Co and 5 Co–F. It had 2 of its 2 ligands already. Its own record lists a doubt.", "r²SCAN+rVV10": 4.97, "RPBE": 3.01, "rev-vdW-DF2": 4.42}, {"member": "Cl", "note": "Bonds cut: 9 Co–Co and 5 Co–Cl. It had 1 of its 2 ligands, and took 1 from other atoms. With the rest in its lowest known form it would be 5.47 eV in r²SCAN+rVV10. Its own record lists a doubt.", "r²SCAN+rVV10": 5.63, "RPBE": 3.99, "rev-vdW-DF2": 5.8}], "agreement": {"margin": 0.03, "all methods": {"on_each_member's_sign": {"agree": 2, "disagree": 0}, "on_each_pair's_order": {"agree": 1, "disagree": 0}}, "RPBE against r²SCAN+rVV10": {"on_each_member's_sign": {"agree": 2, "disagree": 0}, "on_each_pair's_order": {"agree": 1, "disagree": 0}, "mean_difference": -1.8, "mean_absolute_difference_as_percent_of_the_mean_size": 34.0, "mean_absolute_difference_in_changes_between_members_as_percent_of_their_mean_size": 48.5}, "rev-vdW-DF2 against r²SCAN+rVV10": {"on_each_member's_sign": {"agree": 2, "disagree": 0}, "on_each_pair's_order": {"agree": 1, "disagree": 0}, "mean_difference": -0.19, "mean_absolute_difference_as_percent_of_the_mean_size": 6.8, "mean_absolute_difference_in_changes_between_members_as_percent_of_their_mean_size": 109.1}}}, {"quantity": "the energy to take off CoX₃(g), in eV", "methods_and_checks": ["r²SCAN+rVV10. Each value is one local removal from the lowest structure that a search found, with ligands from within 5 Å. What stays behind was only relaxed, so a value is an upper bound, and can jump by several eV between members with the atom that was within reach and how well its hole heals. All the methods share those structures, so their agreement doesn't make such a jump a trend in etching. None has been checked against a measurement. The cell keeps the untreated lattice, so a modified layer can be strained. Energies have no zero-point, thermal or spin–orbit terms, and none is a barrier."], "members": [{"member": "F", "note": "Bonds cut: 9 Co–Co and 9 Co–F. It had none of its 3 ligands, and took 3 from other atoms. Its own record lists a doubt.", "r²SCAN+rVV10": 6.04, "RPBE": 3.71, "rev-vdW-DF2": 5.28}, {"member": "Cl", "note": "Bonds cut: 9 Co–Co and 9 Co–Cl. It had none of its 3 ligands, and took 3 from other atoms. Its own record lists a doubt.", "r²SCAN+rVV10": 6.99, "RPBE": 4.76, "rev-vdW-DF2": 6.81}], "agreement": {"margin": 0.03, "all methods": {"on_each_member's_sign": {"agree": 2, "disagree": 0}, "on_each_pair's_order": {"agree": 1, "disagree": 0}}, "RPBE against r²SCAN+rVV10": {"on_each_member's_sign": {"agree": 2, "disagree": 0}, "on_each_pair's_order": {"agree": 1, "disagree": 0}, "mean_difference": -2.28, "mean_absolute_difference_as_percent_of_the_mean_size": 35.0, "mean_absolute_difference_in_changes_between_members_as_percent_of_their_mean_size": 10.5}, "rev-vdW-DF2 against r²SCAN+rVV10": {"on_each_member's_sign": {"agree": 2, "disagree": 0}, "on_each_pair's_order": {"agree": 1, "disagree": 0}, "mean_difference": -0.47, "mean_absolute_difference_as_percent_of_the_mean_size": 7.2, "mean_absolute_difference_in_changes_between_members_as_percent_of_their_mean_size": 61.1}}}]}